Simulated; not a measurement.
{"formula": "SrGa2O4", "space_group": "Ama2", "property": "band gap", "method": {"name": "HSE06, without phonons or spin–orbit coupling, but for the values that name the coupling", "program": "dft"}, "caution": "The crystal's structure or ground state is in some doubt; see the notes after the results.", "values": {"band_gap_eV": 4.52, "gap_type": "direct", "valence_top_at": "Γ", "conduction_bottom_at": "Γ", "least_direct_gap_eV": 4.52, "band_gap_with_spin_orbit_eV": 4.52}, "measured": ["Measured on SrGa2O4 (phase not stated): optical gap 4.7 eV (optical absorption)."], "structure": {"cell": {"a": 8.59, "b": 8.982, "c": 5.317}, "sites": [["Sr", "4b", 0.25, 0.0053, 0], ["Ga", "8c", 0.0524, 0.1767, 0.4589], ["O", "4a", 0, 0, 0.3057], ["O", "4b", 0.25, 0.2195, 0.343], ["O", "8c", 0.0544, 0.1711, 0.8029]], "relaxed_in": "r²SCAN", "starting_structure": "a calculated one from the Open Quantum Materials Database"}, "ground_state": {"method": "r²SCAN", "program": "dft", "energy_above_hull_meV_per_atom": 28, "band_gap_eV": 3.42, "magnetic_order": "none"}, "notes_on_the_results": {"notes": ["Spin–orbit coupling doesn't change the gap in r²SCAN on this structure, and so is taken not to change HSE06's.", "The remaining notes are on the crystal's structure and ground state.", "The crystal lies 28 meV per atom above another structure of this formula, one from the Materials Project in space group P2_1/c."], "on_the_method": {"known_error": "In our tests on crystals other than halides to which it gave 4 to 6 eV, HSE06 missed 14 measured band gaps by 0.4 eV on average, nearly always too narrow, and 28 edges of absorption by as much, either way."}}, "run_times": {"this_property": ["HSE06 single point with band energies (14 atoms, 32 k-points, bands at 2 k-points): 25 s on 16 vCPUs (AMD EPYC).", "r²SCAN+SOC single point with band energies (14 atoms, 48 k-points, with a search for the band edges over many further k-points): 52 s on 16 vCPUs (AMD EPYC).", "Together these used 21 vCPU-minutes.", "Of these, the runs added for a study of the band edges with spin–orbit coupling (methods run: r²SCAN+SOC) used 14 vCPU-minutes.", "A calculation may also rest on runs that weren't added for it."]}}